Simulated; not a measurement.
{"formula": "PtSb2", "space_group": "Pnnm", "property": "plasma frequency and Fermi velocity", "method": {"name": "r²SCAN", "program": "The DFT code and BoltzTraP2 26.3.1", "known_error": "In our tests on 28 metals, its plasma frequencies missed the measured ones by 13% in the median and were mostly too high, most of all in the magnets Fe and FeSn, at 1.7 and 2.6 times the measured."}, "notes": ["BoltzTraP2 interpolated the bands from 240 irreducible k-points. The sums over the Fermi surface are at 300 K, without spin–orbit coupling. The plasma frequency is Drude's, unscreened. All electrons are taken to have one mean free path λ, which isn't calculated. Correlations that make electrons heavier are left out."], "caution": "The crystal's structure or ground state is in some doubt; see the notes after the results.", "structure": {"cell": {"a": 5.335, "b": 6.508, "c": 4.117}, "sites": [["Pt", "2a", 0, 0, 0], ["Sb", "4g", 0.2148, 0.3701, 0]], "relaxed_in": "r²SCAN", "starting_structure": "a calculated one from the Alexandria database"}, "values": {"plasma_frequency_eV": 2.85, "rms_fermi_velocity_1e5_m_per_s": 6.81, "resistivity_times_mean_free_path_1e-16_ohm_m2": 42.6, "lowest_plasma_frequency_eV": 2.52, "highest_plasma_frequency_eV": 3.22, "resistivity_times_mean_free_path_along_best_axis_1e-16_ohm_m2": 34.7, "resistivity_times_mean_free_path_along_worst_axis_1e-16_ohm_m2": 56.5}, "ground_state": {"method": "r²SCAN", "program": "dft", "energy_above_hull_meV_per_atom": 7, "magnetic_order": "none"}, "notes_on_the_results": {"notes": ["The plasma frequency is 3.22 eV along c, 2.77 along b and 2.52 along a, with a root mean square of 2.85. On their own k-mesh, these sums have 0.16 states per eV and atom at the Fermi level.", "The resistivity times λ is 34.7 × 10⁻¹⁶ Ω m² along c, 41.8 along b and 56.5 along a, with a harmonic mean of 42.6.", "The remaining notes are on the crystal's structure and ground state.", "The crystal lies 7 meV per atom above another structure of this formula, a measured one (COD 9012348) in space group Pa-3."]}, "run_times": {"this_property": ["r²SCAN single point with band energies (6 atoms, 300 k-points, bands at 96 k-points): 17 s on 4 vCPUs (AMD EPYC).", "r²SCAN single point with band energies, 2 runs (6 atoms, 300 k-points): 7 s (bands at 240 k-points) and 10 s (bands at 320 k-points) on 16 vCPUs (AMD EPYC).", "BoltzTraP2, band interpolation and Boltzmann transport, 2 runs (6 atoms): 8 s (6 bands, 96 irreducible k-points) and 8 s (4 bands, 240 irreducible k-points) on 4 vCPUs (AMD EPYC).", "Together these used 6.7 vCPU-minutes."]}}